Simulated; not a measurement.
{"formula": "LiPaNS", "space_group": "R-3m", "property": "effective masses", "method": {"name": "r²SCAN without spin–orbit coupling or phonons, as the bare bands' conductivity masses, averaged over each edge's carriers at 300 K", "program": "The DFT code and BoltzTraP2 26.3.1"}, "notes": ["A carrier's mass is the harmonic mean over directions.", "The distance to the next band is the least at one k-point, among the states within 0.1 eV of the edge.", "The moments are held in their order, which a real crystal may have lost at 300 K. Another order, even of nearly the same energy, can halve or double a heavy mass.", "In reality an actinide's 5f bands are much changed by spin–orbit coupling and by correlation, which are left out, so the figures for any edge that is made of them are only a rough guide.", "Coordinates of k are in the reciprocal axes of the conventional cell.", "The remaining notes are on the crystal's structure and ground state.", "Few compounds of Pa have been made, so a missing competing phase is likelier than usual.", "A partly filled 5f shell has several states in r²SCAN, and a calculation can end in one that is up to 0.1 eV per atom above the lowest, with another gap and another ranking of the magnetic orders.", "r²SCAN puts the filled 5f levels of protactinium too high and the empty ones too low, so the real gap may be much wider than r²SCAN's.", "r²SCAN can choose the wrong magnetic order, or give one to a crystal that really has none."], "caution": "Some of these results are doubtful; see the notes after them.", "structure": {"cell": {"a": 3.895, "c": 30.383}, "sites": [["Li", "6c", 0, 0, 0.1944], ["Pa", "6c", 0, 0, 0.3793], ["N", "6c", 0, 0, 0.305], ["S", "6c", 0, 0, 0.1121]], "relaxed_in": "r²SCAN", "starting_structure": "a calculated one from the Alexandria database"}, "values": {"electron_mass_mₑ": 4.2, "electron_masses_by_direction_mₑ": {"in the ab plane": 3.0, "along c": 23}, "electron_density_of_states_mass_mₑ": 7.9, "effective_density_of_conduction_states_at_300_K_per_cm3": 5.6e+20, "conduction_bottom_at": "zone-boundary point k = (0.5, 0, 0.5)", "distance_to_the_next_conduction_band_of_its_spin_eV": 0.13, "hole_mass_mₑ": 9.2, "hole_masses_by_direction_mₑ": {"in the ab plane": 7.1, "along c": 23}, "hole_density_of_states_mass_mₑ": 17, "effective_density_of_valence_states_at_300_K_per_cm3": 1.8e+21, "valence_top_at": "near k = (0.24, 0.24, 1.5)", "distance_to_the_next_valence_band_of_its_spin_eV": 2.14}, "ground_state": {"method": "r²SCAN", "program": "dft", "energy_above_hull_meV_per_atom": 28, "magnetic_order": "antiferromagnetic"}, "notes_on_the_results": {"notes": ["HSE06 puts the conduction bottom near k = (0.25, 0.37, 1), so the electrons' masses may differ from these.", "HSE06 puts the valence top near k = (0.25, 0.37, 1), so the holes' masses may differ from these.", "The remaining notes are on the crystal's structure and ground state.", "The ground state's moments on protactinium are the spins alone, without the orbital moments that spin–orbit coupling brings. The real moments on protactinium, and their order, may be quite different, or they may vanish."], "on_the_method": {"known_error": "We have no test on magnets or on bands as narrow as its electrons' and holes', whose masses depend strongly on the functional, and whose real carriers often hop as small polarons."}}, "run_times": {"this_property": ["r²SCAN single point with band energies, 4 runs (8 atoms, 432 k-points, spin-polarised): from 17 s (bands at 49 k-points) to 47 s (bands at 320 k-points) on 16 vCPUs (Intel Xeon), summing to 1.9 min.", "r²SCAN single point with band energies, 2 runs (8 atoms, 432 k-points, spin-polarised): 45 s (bands at 1 k-point) and 47 s (bands at 3 k-points) on 4 vCPUs (Intel Xeon).", "BoltzTraP2, band interpolation and Boltzmann transport (8 atoms, 10 bands, 296 irreducible k-points): 10 s on 4 vCPUs (AMD EPYC).", "Together these used 38 vCPU-minutes."]}}